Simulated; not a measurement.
{"formula": "Ag2SnTeSe2", "space_group": "Cmc2_1", "property": "Seebeck coefficient against doping and temperature", "of": {"carriers": "electrons"}, "method": {"name": "Boltzmann equation at a constant relaxation time, on r²SCAN's bands with spin–orbit coupling and without rVV10", "program": "The DFT code and BoltzTraP2 26.3.1", "known_error": "In our tests on 18 doped crystals with gaps under 1 eV in r²SCAN, it missed 76 measured coefficients by 24 μV/K in the median, and nine in ten by under 100."}, "notes": ["BoltzTraP2 interpolated the bands from 114 k-points that symmetry leaves distinct, and misses further points near the edges by about 1 meV.", "The undoped values hang on the gap, and the coefficient above all on the assumption that electrons and holes have the same relaxation time. At 300 K they hold only for a perfect crystal, since a real one's defects can outnumber so few carriers.", "Each mass is that of one parabolic band with as many electrons and the same conductivity or Seebeck coefficient. Those are of the electrons alone, and count the undoped crystal's own among them.", "The values without an axis are for grains of all orientations side by side.", "While one sign of carrier conducts, the coefficient depends on how the relaxation time changes with energy, and not on its length. The second set of values has scattering in proportion to the density of states, which in doped crystals missed measurements by more, nearly always falling short, and sometimes had the wrong sign.", "Doping only moves the Fermi level in the static crystal's bands, which is crude at 10²¹ per cm³. Phonon drag and polarons are left out, and whether the crystal can be so doped or so heated isn't calculated.", "The remaining notes are on the crystal's structure and ground state.", "The ground state's two gaps alone don't show whether spin–orbit coupling has inverted the bands.", "r²SCAN+rVV10 puts Cu's and Ag's filled d levels too high, so such a compound's gap is typically 0.6 to 1.1 eV too narrow, and can close."], "caution": "Some of these results are doubtful; see the notes after them.", "values": {"net_doping_per_cm3": [1e+18, 1e+19, 1e+20, 1e+21], "seebeck_coefficient_microvolt_per_K": {"300 K": [-139, -52, null, null], "600 K": [-157, -102, -56, null], "900 K": [-115, -131, -92, null]}, "seebeck_coefficient_with_scattering_by_density_of_states_microvolt_per_K": {"300 K": [-72, -4, null, null], "600 K": [-106, -22, 31, null], "900 K": [-83, -47, 26, null]}, "seebeck_coefficient_by_axis_microvolt_per_K": {"a": {"300 K": [-142, -53, null, null], "600 K": [-177, -105, -62, null], "900 K": [-153, -145, -102, null]}, "b": {"300 K": [-138, -51, null, null], "600 K": [-148, -102, -60, null], "900 K": [-102, -128, -98, null]}, "c": {"300 K": [-137, -51, null, null], "600 K": [-152, -101, -49, null], "900 K": [-100, -124, -79, null]}}, "conductivity_over_relaxation_time_1e18_per_ohm_m_s": {"300 K": [0.4, 2.4, null, null], "600 K": [0.56, 2.2, 9.0, null], "900 K": [1.3, 2.1, 7.5, null]}, "conductivity_over_relaxation_time_by_axis_1e18_per_ohm_m_s": {"a": {"300 K": [0.32, 2.0, null, null], "600 K": [0.46, 1.9, 8.0, null], "900 K": [1.1, 1.8, 6.8, null]}, "b": {"300 K": [0.38, 2.2, null, null], "600 K": [0.54, 2.0, 8.5, null], "900 K": [1.3, 2.0, 7.2, null]}, "c": {"300 K": [0.49, 2.8, null, null], "600 K": [0.69, 2.6, 10, null], "900 K": [1.6, 2.5, 8.5, null]}}, "undoped_seebeck_coefficient_microvolt_per_K": {"300 K": -261, "600 K": -145, "900 K": -109}, "undoped_seebeck_coefficient_with_scattering_by_density_of_states_microvolt_per_K": {"300 K": -268, "600 K": -129, "900 K": -88}, "undoped_seebeck_coefficient_by_axis_microvolt_per_K": {"a": {"300 K": -301, "600 K": -179, "900 K": -151}, "b": {"300 K": -244, "600 K": -129, "900 K": -94}, "c": {"300 K": -249, "600 K": -136, "900 K": -93}}, "undoped_conductivity_over_relaxation_time_1e18_per_ohm_m_s": {"300 K": 0.032, "600 K": 0.43, "900 K": 1.2}, "undoped_conductivity_over_relaxation_time_by_axis_1e18_per_ohm_m_s": {"a": {"300 K": 0.025, "600 K": 0.35, "900 K": 1.0}, "b": {"300 K": 0.031, "600 K": 0.42, "900 K": 1.2}, "c": {"300 K": 0.04, "600 K": 0.53, "900 K": 1.5}}, "undoped_carriers_of_each_sign_per_cm3": {"300 K": 6.3e+16, "600 K": 1.3e+18, "900 K": 5.6e+18}, "fermi_level_above_the_conduction_band_bottom_eV": {"300 K": [0.06, 0.21, null, null], "600 K": [0.05, 0.19, 0.49, null], "900 K": [0.09, 0.16, 0.42, null]}, "conductivity_mass_in_electron_masses": {"300 K": [0.071, 0.12, null, null], "600 K": [0.096, 0.13, 0.31, null], "900 K": [0.15, 0.17, 0.38, null]}, "seebeck_mass_in_electron_masses": {"300 K": [0.055, 0.081, null, null], "600 K": [0.068, 0.087, 0.21, null], "900 K": [0.095, 0.11, 0.23, null]}, "highest_power_factor_over_relaxation_time_1e10_W_per_m_K2_s": {"300 K": 0.77, "600 K": 3.0, "900 K": 8.1}, "doping_at_that_power_factor_per_cm3": {"300 K": 1e+18, "600 K": 1e+20, "900 K": 2e+20}, "seebeck_coefficient_at_that_power_factor_microvolt_per_K": {"300 K": -126, "600 K": -57, "900 K": -89}, "with_a_coefficient_of_at_least_100_microvolt_per_K": {"highest_power_factor_over_relaxation_time_1e10_W_per_m_K2_s": {"600 K": 2.3, "900 K": 5.3}, "doping_at_that_power_factor_per_cm3": {"600 K": 1e+19, "900 K": 5e+19}, "seebeck_coefficient_at_that_power_factor_microvolt_per_K": {"600 K": -102, "900 K": -100}}, "gap_of_these_bands_eV": 0.18}, "structure": {"cell": {"a": 12.781, "b": 7.557, "c": 7.246}, "sites": [["Ag", "8b", 0.1724, 0.1549, 0], ["Sn", "4a", 0, 0.3161, 0.4534], ["Te", "4a", 0, 0.3271, 0.8446], ["Se", "8b", 0.1682, 0.1672, 0.3611]], "relaxed_in": "r²SCAN+rVV10", "starting_structure": "a calculated one from the Alexandria database"}, "ground_state": {"method": "r²SCAN+rVV10", "program": "dft", "energy_above_hull_meV_per_atom": 61, "magnetic_order": "none"}, "notes_on_the_results": {"notes": ["The undoped crystal's own electrons and holes change the coefficient by 10 μV/K or more up to 10¹⁸ per cm³ at 600 K and up to 10¹⁹ at 900 K, and the second set's often at heavier doping and lower temperature too. Those values hang on the gap, and on giving electrons and holes the same relaxation time. r²SCAN usually makes a gap too narrow. HSE06 gives these bands a gap of 0.63 eV.", "The bands have a gap of 0.18 eV, against a gap of 0.27 eV without spin–orbit coupling.", "Within 0.3 eV of their bottom, the conduction bands have minima at Γ (one valley).", "A null Seebeck coefficient at one doping is where the Fermi level would lie over 0.5 eV beyond the gap, which wasn't calculated.", "The highest power factor is sought among the dopings of 10¹⁷ to 10²¹ per cm³ that give the coefficient the carriers' own sign, and leave the Fermi level within 0.5 eV of the gap. At 600 and 900 K it is still rising at one of those limits. At 600 and 900 K its coefficient is under 100 μV/K in size, so the carriers' own conduction of heat would leave a poor thermoelectric."]}, "run_times": {"this_property": ["r²SCAN single point, 2 runs (12 atoms): 8 s (36 k-points) and 26 s (5×5×5 k-mesh) on 4 vCPUs.", "r²SCAN single point with band energies, 3 runs (12 atoms, 72 k-points): from 17 s (bands at 4 k-points) to 1.8 min (bands at 76 k-points) on 4 vCPUs (Intel Xeon), summing to 2.4 min.", "r²SCAN+SOC single point with band energies, 4 runs (12 atoms, 60 k-points): from 37 s (bands at 27 k-points) to 61 s (bands at 64 k-points) on 16 vCPUs (AMD EPYC), summing to 2.9 min.", "BoltzTraP2, band interpolation and Boltzmann transport (12 atoms, 14 bands, 114 irreducible k-points): 12 s on 4 vCPUs (AMD EPYC).", "BoltzTraP2, band interpolation and search for valleys (12 atoms, 14 bands, 114 irreducible k-points): 9 s on 4 vCPUs (AMD EPYC).", "Together these used 60 vCPU-minutes."]}}